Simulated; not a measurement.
{"formula": "SrCuP2O7", "space_group": "P2_1/c", "property": "vacancy", "of": {"defect": "O vacancy", "site": ["O", "4e", 0.4784, 0.6401, 0.1504], "charge": 0}, "method": {"name": "r²SCAN supercell, relaxed in a fixed cell", "program": "dft", "known_error": "In 25 pure metals the vacancy's energy was 0.3 eV from the measured one on average and up to 1.1 eV off, and O's in twelve oxides 0.8 eV and up to 1.9; no alloy or metallic compound was checked, and of magnetic compounds only two oxides, whose O vacancies were 0.3 and 0.9 eV too high."}, "notes": ["It is in an antiferromagnetic supercell of 88 atoms that repeats every 9.8 Å.", "In the compound the chemical potential of O is at most its element's, and wherever it is lower, the vacancy costs less by as much.", "Only the neutral defect was calculated, though in a crystal with a gap a charged one may cost less.", "An element's sites are numbered in the order in which the structure lists them.", "The remaining notes are on the crystal's structure and ground state.", "r²SCAN can choose the wrong magnetic order, or give one to a crystal that really has none."], "caution": "The crystal's structure or ground state is in some doubt; see the notes after the results.", "structure": {"cell": {"a": 5.417, "b": 8.116, "c": 13.504, "beta": 112.93}, "sites": [["Sr", "4e", 0.006, 0.1534, 0.218], ["Cu", "4e", 0.3241, 0.6451, 0.6137], ["P", "4e", 0.331, 0.1928, 0.0115], ["P", "4e", 0.404, 0.0377, 0.6597], ["O", "4e", 0.119, 0.1736, 0.9], ["O", "4e", 0.1757, 0.0606, 0.6957], ["O", "4e", 0.2747, 0.0939, 0.0978], ["O", "4e", 0.3165, 0.1166, 0.5424], ["O", "4e", 0.3381, 0.6253, 0.7663], ["O", "4e", 0.3793, 0.6628, 0.4778], ["O", "4e", 0.4784, 0.6401, 0.1504]], "relaxed_in": "r²SCAN", "starting_structure": "a measured one from the Crystallography Open Database"}, "values": {"formation_energy_with_its_atom_put_in_its_element_eV": 4.14, "the_same_with_no_atom_moved_eV": 4.81, "element_as": "O₂ molecules", "change_of_net_moment_muB": 0.0}, "ground_state": {"method": "r²SCAN", "program": "dft", "energy_above_hull_meV_per_atom": 0, "magnetic_order": "antiferromagnetic"}, "notes_on_the_results": {"notes": ["Of the sites that DFT relaxed, the cheapest is O7.", "Relaxing moves the nearest atom, P, by 0.24 Å inwards. The distances that shorten by 0.4 Å or more, to under 3.6 Å, are 1 Cu–P from 3.24 to 2.46 Å, 1 Cu–O from 3.73 to 3.23 Å, 1 Cu–O from 3.94 to 3.43 Å, 1 Cu–O from 4.34 to 3.49 Å, 1 O–P from 3.72 to 3.28 Å and 1 O–P from 3.88 to 3.39 Å.", "The crystal's gap in r²SCAN is 1.73 eV, and the vacancy leaves 1.0 electrons in it, about 0.5 eV above the valence band.", "A learned potential (PET-OMat) gave DFT its first guesses, and found no other low minimum by pushing the atoms around this vacancy. From the undistorted crystal, DFT reached the same energy. Also relaxed: O4, 0.03 eV higher (its largest move is O's 0.65 Å and its shortest new contact is P–P at 2.27 Å); O5, 0.28 eV higher (its largest move is O's 0.37 Å, its shortest new contact is Cu–P at 2.46 Å and its highest filled level lies about 0.6 eV above the valence band); O6, 0.28 eV higher (its largest move is O's 0.31 Å, its shortest new contact is Cu–P at 2.47 Å and its highest filled level lies about 0.6 eV above the valence band); O1, 0.37 eV higher; O3, 0.51 eV higher; O2, 0.58 eV higher.", "The remaining notes are on the crystal's structure and ground state.", "Without a U, the gap in r²SCAN of a compound with moments on an open d shell can be several times too narrow."]}, "run_times": {"this_property": ["The learned potential PET-OMat, relaxations of a supercell with a vacancy (87 atoms, 7 defect positions): 2.7 min on 16 vCPUs (Intel Xeon).", "r²SCAN relaxation in a fixed cell, 13 runs (8 k-points, spin-polarised): from 74 s (87 atoms, 7 steps) to 2.0 min (87 atoms, 10 steps) on 16 vCPUs, summing to 20 min.", "r²SCAN single point, 11 runs (spin-polarised): from 16 s (44 atoms, 16 k-points) to 1.7 min (87 atoms, 18 k-points) on 16 vCPUs, summing to 9.3 min.", "Together these used 8.6 vCPU-hours.", "Its runs, timed or not, include those on the perfect crystal, but not any shared ones behind its element's energy."]}}